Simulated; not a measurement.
{"formula": "RbH2PO2", "space_group": "Pnma", "property": "point defect", "of": {"defect": "interstitial H"}, "method": {"name": "HSE06 supercell at one k-point, with the atoms held where r²SCAN left them after a search in PBEsol, and corrected for its size", "program": "VASP 6.6.1, with our DFT code for the band gap and the permittivities, and pydefect 0.10.1 for the correction", "known_error": "Hydrogen's levels were 0.09 eV from measured ones on average in eight semiconductors, though in wide gaps it came out deep where a shallow state is also seen."}, "notes": ["Charges from +1 to −1 were calculated, in a supercell of 48 atoms whose images lie 9.9 Å apart. There, at one mean-value k-point, away from Γ, VASP relaxed eleven defect structures with PBEsol, and then, with r²SCAN, the best at each charge that the defect held. A relaxation stops, often at its first step in the second functional, once it is predicted to gain under 4 meV more in the first or 8 meV in the second, and that gain is counted. One that runs out of steps may have up to 50 meV left. The size correction (after Kumagai and Oba) uses a static permittivity of 4.4 to 4.8 by axis.", "Only its likeliest places were calculated, so a lower one may have been missed. Only the nearest neighbours are listed, so longer bonds may be left out.", "The remaining notes are on the crystal's structure and ground state.", "The gap in r²SCAN is typically 20 to 30% too narrow, by our tests."], "caution": "Some of these results are doubtful; see the notes after them.", "values": {"host_band_gap_eV": 6.78, "stable_charges": [1, -1], "transition_levels": [{"charges": "+1/-1", "above_valence_band_eV": 4.43, "below_conduction_band_eV": 2.35}]}, "structure": {"cell": {"a": 7.887, "b": 6.444, "c": 7.528}, "sites": [["Rb", "4c", 0.1293, 0.25, 0.1394], ["H", "4c", -0.0177, 0.25, 0.5547], ["H", "4c", 0.2613, 0.25, 0.5509], ["P", "4c", 0.1232, 0.25, 0.6725], ["O", "8d", 0.1251, 0.0492, 0.7746]], "relaxed_in": "r²SCAN", "starting_structure": "a measured one from the Crystallography Open Database"}, "ground_state": {"method": "r²SCAN", "program": "our DFT code", "energy_above_hull_meV_per_atom": 37, "magnetic_order": "none"}, "notes_on_the_results": {"notes": ["VASP then ran HSE06 on three of the defect's structures and on the perfect cell, with the atoms held. Those are the states that were stable in r²SCAN or might become so, and the hybrid hasn't tested any other charge. The valence-band top is the perfect cell's highest level, moved by r²SCAN's step from its k-point to the true top, and the gap of 6.8 eV is HSE06's by our DFT code.", "As the Fermi level rises through the gap, the defect's charge goes from +1 to −1. (+1/−1) lies 4.43 eV above the valence-band top and 2.35 eV below the conduction-band bottom. It takes more than one electron at once (negative U), and there the charge 0 lies 0.63 eV higher.", "Counting from the valence-band top, the study from r²SCAN's energies, in the same gap, has (+1/−1) at 4.31 eV.", "At a charge of −1, it has 1 P at 1.54 Å. At a charge of +1, it has 1 O at 1.10 Å, and one O atom has moved 0.9 Å towards it.", "At a charge of +1 and −1 at least one starting structure didn't settle, or rearranged the whole cell, and is left out.", "HSE06 often makes so wide a gap too narrow, by a few tenths of an eV or, in the widest, by over 2 eV, so levels may lie further from one edge or both than is given, and one just inside the true gap may be missed."]}, "run_times": {"this_property": ["Our DFT code, r²SCAN single point (24 atoms, 36 k-points): 13 s on 4 vCPUs (Intel Xeon).", "Our DFT code, HSE06 single point with band energies (24 atoms, 3×3×3 k-mesh, bands at 5 k-points): 2.6 min on 16 vCPUs (Intel Xeon).", "Our DFT code, r²SCAN single point with band energies (24 atoms, 54 k-points, bands at 4 k-points): 18 s on 4 vCPUs (Intel Xeon).", "Our DFT code, r²SCAN DFPT Γ-point phonons, permittivity and Born charges with their ground state (24 atoms, 36 k-points, further k-points of its own for the field's response): 31 s on 16 vCPUs (AMD EPYC).", "pydefect, finite-size charge corrections, 14 runs: 2 to 3 s each on 4 vCPUs, summing to 31 s.", "Its runs, timed or not, include those on the perfect crystal, and the semilocal search for the defect's structures."]}}